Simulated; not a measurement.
{"formula": "LaAlO3", "space_group": "R-3c", "property": "the elastic constants, and the bulk, shear and Young's moduli, in a hybrid", "method": {"name": "small strains in a hybrid, starting from the crystal as relaxed in r²SCAN0", "program": "dft", "run_in": "r²SCAN0", "as_run": ["The DFT code strained the relaxed crystal in r²SCAN0. Its stresses are corrected for a coarse k-mesh by runs of r²SCAN."], "in_general": "The crystal is strained slightly along each independent direction, in the hybrid that relaxed it and its own magnetic order. Each cell's atoms are relaxed on a coarse k-mesh, and r²SCAN's change of stress on a fine one corrects for that, except in a magnetic or correlated insulator, or where a strain nearly closes r²SCAN's gap. The moduli are Hill's means at 0 K. The DFT code relaxes the crystal and each strained cell's atoms, and gives the stresses. Our own scripts combine them and fit the constants."}, "notes": ["The DFT code strained the relaxed crystal in r²SCAN0. Its stresses are corrected for a coarse k-mesh by runs of r²SCAN."], "structure": {"cell": {"a": 5.338, "c": 13.04}, "sites": [["La", "6a", 0, 0, 0.25], ["Al", "6b", 0, 0, 0], ["O", "18e", 0.473, 0, 0.25]], "relaxed_in": "r²SCAN0", "starting_structure": "a measured one from the Crystallography Open Database"}, "values": {"bulk_modulus_in_GPa": 212, "shear_modulus_in_GPa": 118, "Young's_modulus_in_GPa": 300}, "notes_on_the_results": {"notes": ["Elastic constants in GPa (atoms relaxed under strains of about 1%, x along a and y in the plane of a and b): C₁₁ = 375, C₁₂ = 145, C₁₃ = 111, C₃₃ = 430, C₄₄ = 134, C₁₄ = 56.3.", "A polycrystal, by Hill's mean: bulk modulus 212 GPa, shear modulus 118 GPa, Young's modulus 300 GPa, Poisson's ratio 0.26.", "Held at r²SCAN0's lattice and not its own, and with its atoms relaxed, r²SCAN gives a bulk modulus of 215 GPa and a shear modulus of 117 GPa."]}, "run_times": {"this_calculation": ["r²SCAN relaxation in a fixed cell for the elastic constants (10 atoms, 6×6×6 k-mesh, 3 steps): 6 s on 4 vCPUs (AMD EPYC).", "r²SCAN relaxation in a fixed cell for the elastic constants, 4 runs (10 atoms, 6×6×6 k-mesh): from 13 s (5 steps) to 43 s (7 steps) on 16 vCPUs, summing to 95 s.", "r²SCAN0 relaxation in a fixed cell for the elastic constants, 4 runs (10 atoms, 3×3×3 k-mesh): from 8 s (4 steps) to 13 s (6 steps) on 16 vCPUs (AMD EPYC), summing to 38 s.", "r²SCAN single point for the elastic constants, 8 runs (10 atoms): from 2 s (3×3×3 k-mesh) to 5 s (6×6×6 k-mesh) on 4 vCPUs (AMD EPYC), summing to 31 s.", "Together these used 38 vCPU-minutes."]}}